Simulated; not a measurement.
{"formula": "Y3Mg3RhIrCu", "space_group": "P-6", "property": "electric field gradients and quadrupole couplings", "method": {"name": "r²SCAN", "program": "dft", "known_error": "These runs use's own PAW data, which differ from the ground state's."}, "notes": ["The gradients are for atoms at rest. Vzz is the tensor's principal value of largest size. A coupling is the size of eQVzz/h, for the isotope's tabulated quadrupole moment Q (Stone, IAEA, INDC(NDS)-0833, 2021).", "Spin–orbit coupling is left out, which can move the gradients at and beside Ir. In our tests it moved some heavy elements' by next to nothing, and Bi's in Bi₂Se₃ by over half."], "caution": "Some of these results are doubtful; see the notes after them.", "values": {"sites": {"Y": {"Vzz_1e21_V_per_m2": 4.49, "asymmetry": 0.61}, "Mg": {"Vzz_1e21_V_per_m2": -0.58, "asymmetry": 0.05, "isotope": "25Mg", "quadrupole_coupling_size_MHz": 2.79, "highest_NQR_line_MHz": 0.838}, "Rh": {"Vzz_1e21_V_per_m2": 5.83, "asymmetry": 0.0}, "Ir": {"Vzz_1e21_V_per_m2": 17.4, "asymmetry": 0.0, "Vzz_axis": "along c", "isotope": "191Ir", "quadrupole_coupling_size_MHz": 343, "highest_NQR_line_MHz": 172}, "Cu": {"Vzz_1e21_V_per_m2": 1.45, "asymmetry": 0.0, "isotope": "63Cu", "quadrupole_coupling_size_MHz": 7.73, "highest_NQR_line_MHz": 3.86}}}, "structure": {"cell": {"a": 7.344, "c": 3.983}, "sites": [["Y", "3j", 0.0856, 0.3367, 0], ["Mg", "3k", 0.4218, 0.3333, 0.5], ["Rh", "1b", 0, 0, 0.5], ["Ir", "1d", "1/3", "2/3", 0.5], ["Cu", "1e", "2/3", "1/3", 0]], "relaxed_in": "r²SCAN", "starting_structure": "a calculated one from the Open Quantum Materials Database"}, "ground_state": {"method": "r²SCAN", "program": "dft", "energy_above_hull_meV_per_atom": 0, "magnetic_order": "none"}, "notes_on_the_results": {"notes": ["By Löwdin's projections in the DFT code, Ir's d orbitals hold 8.37 electrons, and dxy + dx²−y² − (dxz + dyz)/2 − dz² is +0.03, with z along the axis of Vzz. These counts move charge from anions to cations, so they compare only between sites with like neighbours, and to about 0.03 electron. A positive imbalance makes Vzz more positive, but uneven p orbitals, which aren't counted, often outweigh it.", "The gradient at Ir is less sure than the known error says.", "At Y, Mg, Rh and Cu, a coarser mesh of k-points may change the gradient by up to a quarter, or by 0.04 × 10²¹ V/m² where it is small."]}, "run_times": {"this_property": ["r²SCAN single point with electric field gradients (9 atoms, 2,541 k-points): 1.7 min on 4 vCPUs (Intel Xeon).", "r²SCAN single point with electric field gradients on a coarser k-mesh as a check (9 atoms, 1,200 k-points): 1.9 min on 4 vCPUs (Intel Xeon).", "r²SCAN single point (9 atoms, 637 k-points): 40 s on 4 vCPUs (AMD EPYC).", "Together these used 17 vCPU-minutes."]}}